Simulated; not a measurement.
{"formula": "RbAlBr4", "space_group": "Pnma", "property": "Bader charges", "method": {"name": "r²SCAN+rVV10, with Bader's analysis of the density", "program": "our DFT code", "known_error": "In our tests on over 100 crystals, our DFT code's and VASP's mean charges of an element differed by 0.01 e in the median, and by about 0.3 e at most, in perchlorates, where our DFT code's match a calculation with all the electrons."}, "notes": ["A Bader charge is not an oxidation state: in a salt it's usually smaller, and in an alloy it also counts how the atoms share the space.", "Our own script averages the atoms' charges, and gives any maximum of the density on a bond between two like atoms of a non-metal or metalloid to those atoms.", "The remaining notes are on the crystal's structure and ground state.", "The gap of a halide in r²SCAN+rVV10 is typically 25 to 35% too narrow, by our tests."], "caution": "The crystal's structure or ground state is in some doubt; see the notes after the results.", "values": {"mean_charges_e": {"Rb": 0.88, "Al": 2.37, "Br": -0.81}, "mean_basin_volumes_Å3": {"Rb": 31.0, "Al": 5.2, "Br": 42.8}}, "structure": {"cell": {"a": 11.342, "b": 7.406, "c": 9.903}, "sites": [["Rb", "4c", 0.1892, 0.25, 0.1995], ["Al", "4c", 0.0672, 0.25, 0.6881], ["Br", "4c", 0.2381, 0.25, 0.5624], ["Br", "4c", 0.3999, 0.25, 0.943], ["Br", "8d", 0.0697, 0.0003, 0.8278]], "relaxed_in": "r²SCAN+rVV10", "starting_structure": "a calculated one from the Materials Project"}, "ground_state": {"method": "r²SCAN+rVV10", "program": "our DFT code", "energy_above_hull_meV_per_atom": 0, "magnetic_order": "none"}, "notes_on_the_results": {"notes": ["The remaining notes are on the crystal's structure and ground state.", "The crystal's relaxation moved far from the starting structure."]}, "run_times": {"this_property": ["Our DFT code, r²SCAN+rVV10 single point with Bader charges (24 atoms, 54 k-points): 22 s on 16 vCPUs (Intel Xeon)."]}}